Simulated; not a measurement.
{"formula": "HfNiRu2B", "space_group": "P4/mmm", "property": "orbital make-up of the electronic states", "method": {"name": "r²SCAN, with Löwdin's projections of the states", "program": "our DFT code", "known_error": "In our tests on 61 crystals, our DFT code and VASP agreed within 0.05 eV on a centre and 1 point on a share nine times in ten, but another choice of orbitals often changes a share by 10 to 60% of itself, and typically moves a centre by 0.1 eV, or by 0.3 for an early metal's d and 0.7 for a metal's p."}, "notes": ["Our DFT code projects the states on free atoms' orbitals, made orthogonal by Löwdin's method, and our own script averages over energy, so counts and shares are approximate.", "A shell's centre is the mean energy of the middle 80% of its filled states, over all its element's atoms, and its marks are the means around their 10% and 90% points. Its count includes its share of the bonds, so a formally empty shell has one too.", "Energies are from the Fermi level, and states are counted down to −12 eV, or −17 for Hf 5d and B 2p. A shell may have gaps between its marks, so its centre is a mean and needn't be a level. Weight in a distant band can pull a mark far out, and the centre too.", "Densities of states are of both spins, and are converged to about 5%, except beside narrow peaks and in dips. Those at the Fermi level are averaged over about 0.1 eV, so beside a steep edge they take in its tail.", "The rest of the states lies in shells that aren't named, such as most elements' outer s, or in no orbital, as between the atoms. Most metals' empty p shells aren't projected on, so their neighbours' counts and shares take in part of that weight.", "These states are calculated without spin–orbit coupling, which would split Hf 5d."], "caution": "The crystal's structure or ground state is in some doubt; see the notes after the results.", "values": {"filled_shells": {"Hf 5d": {"electrons_per_atom": 2.7, "centre_eV": -2.98, "lower_mark_eV": -5.2, "upper_mark_eV": -1.3}, "Ni 3d": {"electrons_per_atom": 8.8, "centre_eV": -2.5, "lower_mark_eV": -4.5, "upper_mark_eV": -1.1}, "Ru 4d": {"electrons_per_atom": 7.4, "centre_eV": -2.86, "lower_mark_eV": -5.5, "upper_mark_eV": -0.9}, "B 2p": {"electrons_per_atom": 2.5, "centre_eV": -4.78, "lower_mark_eV": -6.6, "upper_mark_eV": -1.9}}, "states_at_the_fermi_level_per_eV_per_atom": 0.23, "mean_states_per_eV_per_atom_in_ranges_from_the_fermi_level": {"−1.5 to 0 eV": 0.83, "−0.3 to 0 eV": 0.29, "0 to 0.3 eV": 0.38, "0 to 1.5 eV": 0.33}, "shares_at_the_fermi_level_percent": {"Ru 4d": 67, "Ni 3d": 22, "Hf 5d": 4, "B 2p": 3, "the rest": 4}, "states_at_the_fermi_level_per_eV_per_atom_of_its_element": {"Hf 5d": 0.044, "Ni 3d": 0.26, "Ru 4d": 0.39, "B 2p": 0.031}}, "structure": {"cell": {"a": 4.124, "c": 3.826}, "sites": [["Hf", "1a", 0, 0, 0], ["Ni", "1c", 0.5, 0.5, 0], ["Ru", "2e", 0, 0.5, 0.5], ["B", "1d", 0.5, 0.5, 0.5]], "relaxed_in": "r²SCAN", "starting_structure": "a calculated one from the Alexandria database"}, "ground_state": {"method": "r²SCAN", "program": "our DFT code", "energy_above_hull_meV_per_atom": 35, "magnetic_order": "ferromagnetic"}, "notes_on_the_results": {"notes": ["Within 1.5 eV of the Fermi level the density of states, per eV and atom and averaged over about 0.1 eV, is highest (1.84) at −1.30 eV. Within 1.5 eV of the Fermi level it is lowest (0.18) at +0.60 eV.", "The remaining notes are on the crystal's structure and ground state.", "DFT often gives a metal weak moments that the real one lacks, so this one's may not be real."]}, "run_times": {"this_property": ["Our DFT code, r²SCAN single point with density of states (5 atoms, 9×9×9 k-mesh, 4,352-point k-mesh for the density of states, spin-polarised): 19 s on 16 vCPUs (AMD EPYC)."]}}